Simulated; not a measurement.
{"formula": "WMnRh6", "space_group": "P4/mmm", "property": "orbital make-up of the electronic states", "method": {"name": "r²SCAN, with Löwdin's projections of the states", "program": "our DFT code", "known_error": "In our tests on 61 crystals, our DFT code and VASP agreed within 0.05 eV on a centre and 1 point on a share nine times in ten, but another choice of orbitals often changes a share by 10 to 60% of itself, and typically moves a centre by 0.1 eV, or by 0.3 for an early metal's d and 0.7 for a metal's p."}, "notes": ["Our DFT code projects the states on free atoms' orbitals, made orthogonal by Löwdin's method, and our own script averages over energy, so counts and shares are approximate.", "A shell's centre is the mean energy of the middle 80% of its filled states, over all its element's atoms, and its marks are the means around their 10% and 90% points. Its count includes its share of the bonds, so a formally empty shell has one too.", "Energies are from the Fermi level, and states are counted down to −12 eV, or −17 for W 5d. A shell may have gaps between its marks, so its centre is a mean and needn't be a level. Weight in a distant band can pull a mark far out, and the centre too.", "Densities of states are of both spins, and are converged to about 5%, except beside narrow peaks and in dips. Those at the Fermi level are averaged over about 0.1 eV, so beside a steep edge they take in its tail.", "The rest of the states lies in shells that aren't named, such as most elements' outer s, or in no orbital, as between the atoms. Most metals' empty p shells aren't projected on, so their neighbours' counts and shares take in part of that weight.", "These states are calculated without spin–orbit coupling, which would split W 5d.", "The remaining notes are on the crystal's structure and ground state.", "r²SCAN can give a metal moments that are too large, or that the real one lacks, and can choose the wrong order."], "structure": {"cell": {"a": 5.406, "c": 3.814}, "sites": [["W", "1a", 0, 0, 0], ["Mn", "1c", 0.5, 0.5, 0], ["Rh", "2f", 0, 0.5, 0], ["Rh", "4k", 0.2466, 0.2466, 0.5]], "relaxed_in": "r²SCAN", "starting_structure": "a calculated one from the Alexandria database"}, "values": {"filled_shells": {"W 5d": {"electrons_per_atom": 4.7, "centre_eV": -3.45, "lower_mark_eV": -5.6, "upper_mark_eV": -0.8}, "Mn 3d": {"electrons_per_atom": 5.5, "centre_eV": -2.83, "lower_mark_eV": -4.8, "upper_mark_eV": -0.8}, "Rh 4d": {"electrons_per_atom": 8.2, "centre_eV": -2.98, "lower_mark_eV": -5.3, "upper_mark_eV": -0.8}}, "states_at_the_fermi_level_per_eV_per_atom": 0.67, "mean_states_per_eV_per_atom_in_ranges_from_the_fermi_level": {"−1.5 to 0 eV": 1.23, "−0.3 to 0 eV": 0.84, "0 to 0.3 eV": 0.64, "0 to 1.5 eV": 0.62}, "shares_at_the_fermi_level_percent": {"Rh 4d": 72, "W 5d": 8, "Mn 3d": 7, "the rest": 13}, "states_at_the_fermi_level_per_eV_per_atom_of_its_element": {"W 5d": 0.4, "Mn 3d": 0.37, "Rh 4d": 0.65}}, "ground_state": {"method": "r²SCAN", "program": "our DFT code", "energy_above_hull_meV_per_atom": 0, "magnetic_order": "ferromagnetic"}, "notes_on_the_results": {"notes": ["Within 1.5 eV of the Fermi level the density of states, per eV and atom and averaged over about 0.1 eV, is highest (1.62) at −1.20 eV. Within 1.5 eV of the Fermi level it is lowest (0.41) at +1.10 eV."]}, "run_times": {"this_property": ["Our DFT code, r²SCAN single point with density of states (8 atoms, 441 k-points, 2,448-point k-mesh for the density of states, spin-polarised): 36 s on 16 vCPUs (AMD EPYC)."]}}